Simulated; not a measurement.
{"property": "migration barrier, by several methods", "host": "Al2O3", "host_structure": "corundum", "defect": "interstitial Pt", "charge": 2, "unpaired_electrons": 2, "definition": "The highest point of the lowest path that was found on which the guest can travel without end in at least one direction, counted from the defect's lowest form (a form is a relaxed local minimum), at a fixed charge and spin. As for diffusion in equilibrium, the path needn't pass through that form, though a guest that starts there has to get out of it first. The guest may take a host atom's site while that atom stays beside it (within 3.3 Å for the lowest form, unless the path has a lower one, and about 4.7 Å on the way, or 0.3 Å more in the larger cell). It leaves out the energy to form the defect, and any trapping at others. That path is r²SCAN's, for travel in all three dimensions. A rough first look in r²SCAN tried the charges +2, +1 and 0. This one was taken as the lowest of those over part of the gap. It needn't be the stable one at a given Fermi level.", "in_every_method": "The structures are r²SCAN's, in fixed supercells on the host's r²SCAN lattice, and the other methods' values are at those. A method shares the doubts of those that it builds on. There is no zero-point, thermal or spin–orbit term, and the two functionals have no added dispersion term. The number of unpaired electrons is held. A charged cell has a uniform background, and no correction, which would nearly cancel in a barrier.", "check_against_measurements": "The only measured barriers of interstitials in oxides were of H, Li and He in TiO₂, SnO₂ and In₂O₃. The methods agreed far better with each other than with those. The search can miss a lower form or path, which no later method would mend, and a measured barrier can include trapping or be along a harder direction.", "methods": [{"method": "r²SCAN", "program": "dft", "how": "Plane-wave PAW DFT, on the host's r²SCAN lattice, with the supercell fixed and all atoms free. Forms were relaxed from many starts and joined by climbing-image elastic bands, in r²SCAN at 420 eV, in 80 sites with one mean-value k-point. The search then went on from its low forms and hops in 270 sites with the Γ point. In all it took 296 relaxations and 240 bands in r²SCAN. r²SCAN's barrier is from single points on the deciding structures, at 520 eV with one mean-value k-point. Those runs were made earlier, and aren't among the times below.", "known_error": "It missed 5 measured barriers in oxides by 0.42 eV on average (at worst 1.16 too low).", "doubts": ["Some of these results are doubtful; see the notes after them."], "barrier_eV": 2.58, "notes_on_the_results": {"doubts": ["If the spin changes on the way, to 0 unpaired electrons, the barrier in r²SCAN could be as low as 1.50 eV. The crossing between the spins wasn't calculated.", "If the spin changes on the way, to 0 unpaired electrons, the barrier in HSE06 could be as low as 1.47 eV. The crossing between the spins wasn't calculated. That was in the earlier runs, in which HSE06 also relaxed the structures."]}}, {"method": "HSE06", "program": "dft", "how": "r²SCAN's value, plus the change from r²SCAN to HSE06 in self-consistent single points, in 80 sites at 520 eV with one mean-value k-point.", "known_error": "It missed 5 measured barriers in oxides by 0.44 eV on average (at worst 1.17 too low).", "barrier_eV": 2.62}, {"method": "RPA+ on r²SCAN's orbitals", "program": "dft", "how": "r²SCAN's value, plus the change from r²SCAN to exact exchange with random-phase correlation and a local short-range correction, evaluated once on r²SCAN's orbitals. That is for the whole cell of 80 sites at 500 eV, without the cores' correlation, at the one k-point (½, ½, 0).", "known_error": "It missed 5 measured barriers in oxides by 0.47 eV on average (at worst 1.16 too low). Another k-point moved its change by up to 0.24 eV in a test with a small gap, and by 0.03 or less in four others.", "barrier_eV": 2.89, "each_run_with_its_scf": ["7.8 minutes on 32 vCPUs, with 18 GiB", "8.8 minutes on 32 vCPUs, with 18 GiB"]}, {"method": "RPA+ on HSE06's orbitals", "program": "dft", "how": "HSE06's value, plus the change from HSE06 to exact exchange with random-phase correlation and a local short-range correction, evaluated once on HSE06's orbitals. That is for the whole cell of 80 sites at 500 eV, without the cores' correlation, at the one k-point (½, ½, 0).", "known_error": "It missed 5 measured barriers in oxides by 0.47 eV on average (at worst 1.16 too low). Other k-points moved its change by up to 0.05 eV in five hops in Si and Ge.", "barrier_eV": 2.86, "each_run_with_its_scf": ["12.2 minutes on 32 vCPUs, with 26 GiB", "11.2 minutes on 32 vCPUs, with 26 GiB"]}, {"method": "CCSD(T) embedded in RPA+", "program": "dft", "how": "The value in RPA+ on HSE06's orbitals, plus the change when coupled cluster with singles, doubles and perturbative triples replaces it for a region around the defect, in the same cell and at the same k-point. It keeps about 8 to 11 virtual natural orbitals for each occupied one, with an MP2 correction for more. The rest of the crystal stays in RPA+.", "known_error": "It missed 5 measured barriers in oxides by 0.46 eV on average (at worst 1.13 too low). A larger region or more virtual orbitals moved it by up to 0.03 eV in five simple closed-shell hops.", "why_null": "It wasn't run, since a region of whole shells, with all the nearest neighbours of the atoms that change, would have over about 33 occupied orbitals, the limit that was set for these machines' memory.", "barrier_eV": null}], "structures": {"about": "r²SCAN's places in the smaller cell, in Å, of the atoms near the change, at the minimum and then at the saddle, where like atoms are paired by nearness. The saddle needn't lie beside the minimum, so the arrows needn't show a single hop, and an atom's periodic image may be nearer to the guest than the place that is shown.", "unit_cell_ang": [[4.759, 0.0, 0.0], [-2.379, 4.121, 0.0], [0.0, 0.0, 12.995]], "supercell_ang": [[4.759, 8.242, 0.0], [-4.759, 8.242, 0.0], [0.0, -5.495, 8.663]], "atoms": ["Pt 0.00 0.00 0.00 → 0.06 -0.89 0.43", "Al 0.01 -2.71 0.57 → 0.04 -2.82 2.19", "Al -0.01 2.83 -2.00 → -0.02 0.16 -1.72", "Al 0.00 2.82 0.32 → 0.01 2.93 -1.41", "O -0.73 -1.35 1.56 → -0.93 -1.37 1.96", "O 0.71 4.21 -0.73 → 0.79 4.35 -0.71", "O -0.96 -4.10 1.42 → -0.93 -4.10 1.46", "O -0.72 4.12 -3.01 → -0.74 4.05 -2.82", "O 1.69 -2.83 1.42 → 1.71 -2.82 1.51", "O -1.52 2.77 -0.74 → -1.64 2.68 -0.73", "O -0.78 1.54 -3.00 → -0.71 1.43 -2.89", "O 1.47 2.79 -3.04 → 1.46 2.86 -2.88", "O 0.91 1.73 -0.85 → 0.92 1.46 -0.85", "O 0.85 -1.69 -0.80 → 0.91 -1.35 -1.18", "O 1.51 2.86 1.40 → 1.62 2.89 1.40", "O -0.78 1.57 1.47 → -0.78 1.26 1.54", "O -0.80 4.12 1.40 → -0.91 4.14 1.42", "O -1.90 0.23 -0.82 → -1.72 0.21 -0.91", "O 0.71 -4.20 3.54 → 0.68 -4.05 3.48", "O -1.45 -2.67 -0.75 → -1.49 -2.61 -0.87", "O 0.70 -4.03 -0.74 → 0.78 -4.00 -0.85", "O -0.93 -1.31 -2.90 → -0.85 -1.19 -2.92", "O 1.62 -0.04 -2.87 → 1.51 0.09 -3.02", "O 0.96 -1.32 3.56 → 0.86 -1.41 3.58", "O 1.58 0.11 1.56 → 1.58 0.08 1.61", "O -1.68 -2.58 3.58 → -1.60 -2.74 3.70", "Al -0.02 2.81 2.64 → 0.00 2.76 2.24", "Al -0.01 0.04 -3.76 → -0.04 0.06 -4.10", "Al 0.01 -2.69 4.22 → -0.01 -2.67 4.69", "Al 0.03 0.02 2.72 → -0.08 0.11 2.87", "Al 0.01 -2.71 -2.11 → 0.03 -2.78 -2.00", "Al 2.31 -4.02 0.06 → 2.28 -4.06 0.08", "Al -0.02 5.57 -2.08 → 0.04 5.56 -2.05", "Al -2.31 -4.02 0.07 → -2.25 -3.96 0.07", "Al 2.37 1.46 -2.08 → 2.42 1.50 -2.09", "Al 0.00 -5.45 2.25 → -0.01 -5.57 2.03", "Al 2.35 -4.07 2.75 → 2.48 -4.10 2.73", "Al -2.43 1.40 -2.13 → -2.49 1.45 -2.09", "Al 0.01 5.63 0.58 → 0.00 5.51 0.60", "Al -2.39 -1.33 -1.60 → -2.46 -1.32 -1.63", "Al -2.47 1.40 0.57 → -2.30 1.40 0.56", "Al 2.45 1.39 0.61 → 2.29 1.40 0.56", "Al 2.42 -1.33 2.27 → 2.47 -1.33 2.32", "Al -2.38 -4.05 2.76 → -2.46 -4.13 2.74", "Al 2.39 -1.33 -1.60 → 2.58 -1.38 -1.62", "O -1.43 5.53 -0.74 → -1.43 5.51 -0.71", "Al -2.40 -1.33 2.26 → -2.61 -1.31 2.32", "O 1.67 -5.31 1.40 → 1.65 -5.34 1.39", "O 3.06 0.19 -0.73 → 3.08 0.17 -0.79", "O 3.10 2.71 -0.72 → 3.11 2.71 -0.73", "O -3.12 -2.84 1.41 → -3.11 -2.82 1.45", "Al -2.39 4.18 -3.79 → -2.39 4.19 -3.71", "Al 2.40 4.20 -3.78 → 2.42 4.18 -3.73"]}, "run_times": ["r²SCAN single point, in the DFT code, 2 runs (81 atoms): 8 s each on 16 vCPUs (AMD EPYC).", "HSE06 single point, in the DFT code, 2 runs (81 atoms): 37 to 42 s each on 16 vCPUs (AMD EPYC).", "RPA+ single point on r²SCAN's orbitals, in the DFT code, 2 runs (81 atoms): 469 to 529 s each on 32 vCPUs (AMD EPYC).", "RPA+ single point on HSE06's orbitals, in the DFT code, 2 runs (81 atoms): 671 to 732 s each on 32 vCPUs (AMD EPYC)."]}